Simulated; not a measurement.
{"formula": "Cs2PaNpS4", "space_group": "P2/m", "property": "band gap", "method": {"name": "HSE06, without phonons or spin–orbit coupling", "program": "dft", "known_error": "In our tests HSE06 left no gap in two magnets that are measured to have one of about 1 eV or more."}, "notes": ["The calculation keeps the crystal's symmetry, so it could miss a gap that needs orbitals or charges to order, or atoms to pair.", "The remaining notes are on the crystal's structure and ground state.", "Few compounds of Pa have been made, so a missing competing phase is likelier than usual.", "A partly filled 5f shell has several states in r²SCAN, and a calculation can end in one that is up to 0.1 eV per atom above the lowest, with another gap and another ranking of the magnetic orders.", "The ground state's moments on protactinium and neptunium are the spins alone, without the orbital moments that spin–orbit coupling brings. The real moments on protactinium and neptunium, and their order, may be quite different, or they may vanish.", "r²SCAN puts the filled 5f levels of protactinium and neptunium too high and the empty ones too low, which can close a gap.", "r²SCAN+rVV10 can give a metal moments that are too large, or that the real one lacks, and can choose the wrong order."], "caution": "Some of these results are doubtful; see the notes after them.", "structure": {"cell": {"a": 7.121, "b": 4.072, "c": 8.432, "beta": 105.94}, "sites": [["Cs", "1a", 0, 0, 0], ["Cs", "1e", 0.5, 0.5, 0], ["Pa", "1f", 0, 0.5, 0.5], ["Np", "1g", 0.5, 0, 0.5], ["S", "2m", 0.2249, 0, 0.6875], ["S", "2n", 0.2622, 0.5, 0.3116]], "relaxed_in": "r²SCAN+rVV10", "starting_structure": "a calculated one from the Alexandria database"}, "values": {"band_gap_eV": 0.0}, "ground_state": {"method": "r²SCAN+rVV10", "program": "dft", "energy_above_hull_meV_per_atom": 16, "band_gap_eV": 0.0, "band_gap_with_spin_orbit_eV": 0.0, "magnetic_order": "antiferromagnetic", "kind_of_order_is_decided_in_this_method": false}, "notes_on_the_results": {"notes": ["HSE06's state is the lower of two that were found with the d or f orbitals filled differently, by 16 meV per atom.", "The remaining notes are on the crystal's structure and ground state.", "The magnetic order is undecided, since the lowest states are too close to rank with confidence."]}, "run_times": {"this_property": ["HSE06 single point with band energies, 2 runs (16 atoms, 40 k-points, bands at 8 k-points, spin-polarised): 25 to 32 min each on 32 vCPUs.", "PBEsol+U single point, 3 runs (16 atoms, 6 k-points, spin-polarised): 24 s to 2.6 min each on 4 vCPUs (Intel Xeon), summing to 3.6 min.", "PBEsol+U search for the lowest filling of the orbitals (16 atoms, 6 k-points, spin-polarised, light settings): 7.0 min on 4 vCPUs (Intel Xeon).", "Together these used 31 vCPU-hours."]}}